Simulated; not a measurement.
{"formula": "Mg2TiZn3", "space_group": "P4/mmm", "property": "electric field gradients and quadrupole couplings", "method": {"name": "r²SCAN", "program": "dft", "known_error": "In our tests on 74 crystals, 83 quadrupole couplings of various elements lay typically 10% from the measured ones, and within 25% four times in five, though small ones can be far off."}, "notes": ["The gradients are for atoms at rest. Vzz is the tensor's principal value of largest size. A coupling is the size of eQVzz/h, for the isotope's tabulated quadrupole moment Q (Stone, IAEA, INDC(NDS)-0833, 2021). A site's number counts its element's sites in the structure's order."], "caution": "Some of these results are doubtful; see the notes after them.", "structure": {"cell": {"a": 3.103, "c": 10.273}, "sites": [["Mg", "2g", 0, 0, 0.3268], ["Ti", "1a", 0, 0, 0], ["Zn", "1d", 0.5, 0.5, 0.5], ["Zn", "2h", 0.5, 0.5, 0.1553]], "relaxed_in": "r²SCAN", "starting_structure": "a calculated one from the Alexandria database"}, "values": {"sites": {"Mg": {"Vzz_1e21_V_per_m2": -0.12, "asymmetry": 0.0, "isotope": "25Mg", "quadrupole_coupling_size_MHz": 0.573, "highest_NQR_line_MHz": 0.172}, "Ti": {"Vzz_1e21_V_per_m2": 3.72, "asymmetry": 0.0, "isotope": "49Ti", "quadrupole_coupling_size_MHz": 22.2, "highest_NQR_line_MHz": 4.76}, "Zn1": {"Vzz_1e21_V_per_m2": -1.51, "asymmetry": 0.0, "Vzz_axis": "along c", "isotope": "67Zn", "quadrupole_coupling_size_MHz": 4.45, "highest_NQR_line_MHz": 1.33}, "Zn2": {"Vzz_1e21_V_per_m2": 2.3, "asymmetry": 0.0, "Vzz_axis": "along c", "isotope": "67Zn", "quadrupole_coupling_size_MHz": 6.79, "highest_NQR_line_MHz": 2.04}}}, "ground_state": {"method": "r²SCAN", "program": "dft", "energy_above_hull_meV_per_atom": 59, "magnetic_order": "none"}, "notes_on_the_results": {"notes": ["At Mg and Ti, a coarser mesh of k-points may change the gradient by up to a quarter, or by 0.04 × 10²¹ V/m² where it is small."]}, "run_times": {"this_property": ["r²SCAN single point with electric field gradients (6 atoms, 3,920 k-points): 11 s on 16 vCPUs (AMD EPYC).", "r²SCAN single point with electric field gradients (6 atoms, 1,800 k-points): 16 s on 4 vCPUs (AMD EPYC).", "Together these used 4.0 vCPU-minutes."]}}